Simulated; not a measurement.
{"formula": "Ce(IO3)2F2", "space_group": "Pna2_1", "property": "refractive index and optical absorption", "method": {"name": "r²SCAN by independent particles, moved to HSE06's gap, without excitons, local fields, phonons or spin–orbit coupling", "program": "dft", "known_error": "In our tests on 54 crystals with direct gaps over 1.2 eV, it missed the refractive index measured below the gap by 3% on average, while Abbe numbers were about a quarter too high, and absorption near the edge was often only half the measured."}, "notes": ["The onsets share the error of HSE06's gap. In our three tests on gaps that end in an empty f level, HSE06 without spin–orbit coupling lay 0 to 1.1 eV above the measured optical gap.", "Coordinates of k are in the reciprocal axes of the conventional cell.", "The remaining notes are on the crystal's structure and ground state.", "The gap in r²SCAN is typically 20 to 30% too narrow, by our tests.", "With spin–orbit coupling a gap in r²SCAN is usually too narrow, so it needn't be nearer the real one than the gap without."], "caution": "Some of these results are doubtful; see the notes after them.", "values": {"refractive_index_at_long_wavelengths": 2.05, "electronic_permittivity": 4.21, "refractive_index_at_589_nm": 2.17, "refractive_index_at_589_nm_by_polarisation": {"along a": 2.09, "along b": 2.26, "along c": 2.17}, "birefringence_at_long_wavelengths": 0.126, "birefringence_at_589_nm": 0.169, "abbe_number": 8.4, "onset_of_direct_absorption_at_1_per_μm_eV": 2.9, "onset_above_band_gap_eV": 0.07, "onset_of_direct_absorption_at_10_per_μm_eV": 3.05, "direct_absorption_at_589_nm_per_μm": 0, "efficiency_of_an_ideal_solar_cell_0.5_μm_thick_by_direct_absorption_percent": 5.8}, "structure": {"cell": {"a": 8.132, "b": 6.918, "c": 11.896}, "sites": [["Ce", "4a", 0.1816, 0.1197, 0], ["I", "4a", 0.085, 0.6256, 0.1427], ["I", "4a", 0.2017, 0.1616, 0.3277], ["O", "4a", -0.0016, 0.9393, 0.8511], ["O", "4a", 0.0486, 0.8711, 0.0912], ["O", "4a", 0.1269, 0.4534, 0.6398], ["O", "4a", 0.1584, 0.2627, 0.1879], ["O", "4a", 0.169, 0.5208, 0.0163], ["O", "4a", 0.1702, 0.3878, 0.403], ["F", "4a", 0.0717, 0.7662, 0.507], ["F", "4a", 0.1997, 0.2631, 0.8424]], "relaxed_in": "r²SCAN", "starting_structure": "a measured one from the Crystallography Open Database"}, "ground_state": {"method": "r²SCAN", "program": "dft", "energy_above_hull_meV_per_atom": 0, "magnetic_order": "none"}, "notes_on_the_results": {"notes": ["Every transition is moved up by 1.24 eV, which makes the least direct gap 2.84 eV, as in HSE06. That is also its band gap, to within 0.02 eV.", "The transition across r²SCAN's least direct gap, at a point near k = (0, 0.2, 0), is forbidden or nearly so: its Kane energy 2|p|²/m is under 0.01 eV. No transition at that point up to 3.0 eV higher has a mean Kane energy of 1 eV.", "The polarisations' onsets lie close together: their spread, from where one reaches 1 per μm to where all do, is 0.03 eV.", "Up to 10 eV, the mean ε₂, smoothed by 0.1 eV, has peaks of 3.3 at 3.4 eV, 3.9 at 6.5 eV and 4.0 at 8.4 eV.", "Sunlight (AM1.5G) offers 2.9 mA/cm² above the band gap of 2.83 eV, of which a film 500 nm thick on a mirror, with no reflection at its front, absorbs 2.5. With only the radiative loss of a perfect absorber with that gap, a film's efficiency would be 5.8%.", "Local fields, which are strong in a molecule or a molecular ion, would lower the index most along its bonds, and can halve the birefringence. If p, d or f levels of I form a band edge, spin–orbit coupling mixes them, which can brighten a weak or forbidden transition, though not one that parity forbids. r²SCAN misplaces the f levels of Ce, so the transitions from or to them are unreliable.", "Spin–orbit coupling, which is left out, narrows the least direct gap by 0.15 eV, and may move the onsets by as much. The Abbe number would be lower, with the edge so near to blue light.", "The remaining notes are on the crystal's structure and ground state.", "The ground state's band edges weren't searched for again with spin–orbit coupling, so its gap with that may be too wide."]}, "run_times": {"this_property": ["HSE06 single point with band energies (44 atoms, 18 k-points, bands at 7 k-points): 6.2 min on 32 vCPUs (AMD EPYC).", "r²SCAN single point with independent-particle optics (44 atoms, 24 k-points, 379 bands, k·p interpolation between the k-points): 4.5 min on 4 vCPUs (AMD EPYC).", "r²SCAN single point with independent-particle optics (44 atoms, 24 k-points, 1 k-point for the optics, 112 empty bands): 63 s on 16 vCPUs (AMD EPYC).", "Together these used 3.9 vCPU-hours."]}}